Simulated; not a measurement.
{"defect": "interstitial H", "place": "0.6 Å into the amorphous SiO₂ from interface 2, the first interface of SiO₂ with Hf₀.₅Zr₀.₅O₂", "stack": "Hf₀.₅Zr₀.₅O₂/SiO₂ on Si(001)", "series": ["interstitial H in a stack of Hf₀.₅Zr₀.₅O₂/SiO₂ on Si(001), by its depth at interface 2, the first interface of SiO₂ with Hf₀.₅Zr₀.₅O₂"], "model": "The clean cell has 289 atoms and is 10.9 × 10.9 Å in the plane. It repeats 16 Å of Si, 6 Å of amorphous SiO₂, 10 Å of amorphous Hf₀.₅Zr₀.₅O₂ and 6 Å of amorphous SiO₂, with no vacuum. The cell is a periodic stack of 16 Å of Si(001), at its own r²SCAN lattice in the plane, and 10 Å of amorphous Hf₀.₅Zr₀.₅O₂, of about 7.5 g/cm³, with 6 Å of amorphous SiO₂ between them on each side. The channel's two faces have 24 Si–O and 4 Si–H bonds, and 2 Si–Si between their own atoms. The film has just enough oxygen to close every shell. The learned potentials NEP89 and PET-MAD melted the film and cooled it over about 160 ps, with restraints that kept the faces' chosen bonds, the layers and a small dipole, and kept it from crystallising. It was chosen from several such quenches for a clean gap and a weak field in the channel, in r²SCAN, as HfO₂/SiO₂ on Si(001), whose elements were then changed. r²SCAN made and undid 12 defects in it, to let it settle, and relaxed its atoms and its period. A real interface has many local structures, and this is only one model.", "method": "Plane-wave PAW DFT in our DFT code, with waves that fade out about a cutoff of 510 eV and end at 561, the one k-point (¼, ¼, ¼) and 0.01 eV of Gaussian smearing. The meta-GGA r²SCAN and the screened hybrid HSE06 each relaxed all the atoms, at a fixed lattice. The learned potential PET-MAD, which knows no charge, relaxed 74 starts near this site and proposed 32 forms. Rough neutral single points, and then the relaxed states' orbitals, suggested which charges could be stable with the Fermi level between about -1.6 and 2.7 eV on HSE06's scale below. No charge past ±4 was tried, nor past ±2 in a cell that differs from the clean one only by an O atom or an added H. r²SCAN relaxed the likeliest forms, and some that were built by rule, with the charge +1, 0 or −1. In each charge that it held, it also relaxed any new form among the lowest two that another learned potential found from those forms and 32 or more distortions. That search had two rounds, whose starts and forms are counted together, repeats included. The second had more and other distortions, and handed up to twice as many forms to r²SCAN. HSE06 relaxed the lowest of them and further starts, with the charge +1, 0 or −1. Each charge's lowest state was then solved again, in every functional, with a free spin and a search for lower electronic states. A charge counts only if it stays at the defect. Its periodic images are removed by this study's own solution of Komsa and Pasquarello's model, with a Gaussian charge and a fitted dipole between layers of calculated permittivity, lined up at the far atoms. As a check, HSE06 relaxed each state again in a cell of twice the area, without that search. A layer's band edges are calculated apart, in the same functional on a k-mesh, and lined up by the potential at its inner atoms. They are the bulk material's, and lack a thin layer's confinement, though a monolayer's are those of the lone sheet. A crystal's have r²SCAN's shift from spin–orbit coupling, which nothing else has, and a glass's lie in the tails of its bands. No energy has vibrations or temperature.", "known_errors": "Against 10 measured levels of dangling bonds at Si and SiC under SiO₂, HSE06 was 0.58 eV off on average (28% of the gap). That failed our check, as it did no better between like cases than predicting no change. On Si its +1/0 levels were on average 0.31 eV too low (28%), and its 0/−1 levels 0.13 eV too high (12%). On SiC those of a C adatom over a second-layer C, which may not be the measured centre, were 2.01 eV too high (62%). Against 46 measured levels of main-group defects in bulk crystals, placed in the middle of such stacks' channels, HSE06 gave a value for 43, and was 0.13 eV off on average (7% of the gap). That missed our marks, but beat predicting no change between like cases. Against 24 measured levels of transition metals placed likewise, HSE06 was 0.18 eV off on average (13% of the gap). That passed our check. Against 9 measured levels in insulators, which are less surely assigned, HSE06 gave a value for 7, and was 0.54 eV off on average (8% of the insulator's calculated gap), mostly too low. That missed our marks, but beat predicting no change between like cases. Against 36 measured valence offsets at insulators, HSE06 was 0.73 eV off on average (36% of their size), mostly too low. That missed our marks, but beat predicting no change between like cases. HSE06's isotropic hyperfine couplings were a median of 22% from 9 measured ones. That missed our marks, but beat predicting no change between like cases. This stack's HSE06 barrier for holes from Si into amorphous SiO₂, as a mean over its interfaces, is 0.60 eV (13%) under the median of 4 laboratories' measurements. This stack's HSE06 barrier for electrons from the valence edge of Si into amorphous SiO₂, as a mean over its interfaces, is 0.63 eV (15%) under the median of 2 laboratories' measurements. A 4×4 k-mesh moved r²SCAN's formation energies of seven defects by up to 0.03 eV (about 1%) in a stack on Si that is 12 Å wide, and a Si vacancy's by 0.18 eV (about 5%) in one of 11 Å. The search for forms had one round unless the method says two, and it can miss a lower one, above all in a glass. After one round, a harder search put some charge over 0.1 eV lower in r²SCAN in 18 of 70 random defects, by 0.55 eV on average (19% of those formation energies) and up to 1.3. After two, a third round did so in 8 of 50 others, by 0.47 eV on average (23% of those formation energies) and up to 1.0. A state with fewer than two unpaired electrons had our DFT code's light search for lower electronic states, and its standard one lowered none of 180 such states. In 139 defects, VASP's r²SCAN levels on the same structures differed by 0.02 eV on average (0.8% of the first layer's HSE06 gap).", "notes": ["In HSE06's charge 0 the H is no atom or hydride, but still a proton on an anion, and each electron beyond charge +1 lies on the stack's own atoms beside it.", "The defect may have further levels in its own layer's wider gap, since a charge whose orbital lies in the bands of Si can't be kept on it here.", "In charge −1 it lies 2.7 Å into the amorphous SiO₂ from interface 2, the first interface of SiO₂ with Hf₀.₅Zr₀.₅O₂.", "At a level outside the gap of Si, one of the two charges would in time give its carrier to those bands. It stays at the defect here, since this thin cell's gap is wider or its own atoms hold it."], "conventions": "Edges, levels and orbitals count from each functional's own valence edge of Si, where that layer comes nearest to the defect. A formation energy has the Fermi level there, and exchanges atoms with H₂ molecules. Atoms keep their numbers in the clean stack. The near atoms' places count from the defect's centre, with z across the layers. Each is at its periodic image nearest that, so a bond may cross the cell's edge. An IAO charge is an atom's charge in our DFT code's intrinsic atomic orbitals. A distortion includes any shift of whole layers against each other, which so small a cell can exaggerate.", "band_edges_eV": {"HSE06": {"Si": {"valence": 0.0, "conduction": 1.13}, "amorphous SiO₂": {"valence": -3.52, "conduction": 3.95}, "amorphous Hf₀.₅Zr₀.₅O₂": {"valence": -3.1, "conduction": 2.2}}, "HISS": {"Si": {"valence": 0.0, "conduction": 1.41}, "amorphous SiO₂": {"valence": -4.03, "conduction": 4.51}, "amorphous Hf₀.₅Zr₀.₅O₂": {"valence": -3.53, "conduction": 2.57}}, "TASK": {"Si": {"valence": 0.0, "conduction": 1.0}, "amorphous SiO₂": {"valence": -3.27, "conduction": 5.22}, "amorphous Hf₀.₅Zr₀.₅O₂": {"valence": -2.84, "conduction": 2.16}}, "r²SCAN": {"Si": {"valence": 0.0, "conduction": 0.76}, "amorphous SiO₂": {"valence": -2.93, "conduction": 3.44}, "amorphous Hf₀.₅Zr₀.₅O₂": {"valence": -2.63, "conduction": 1.59}}, "G₀W₀ from HSE06, in the bulk crystal, on HSE06's scale, with no like correction to the defect's levels": {"known_error": "G₀W₀'s edges aren't shown to be better than the hybrids'. It has no vertex terms or vibrations, its gap of Si is 1.41 eV, or 26% over the 1.12 measured at room temperature, and a start from r²SCAN made seven crystals' gaps 6 to 15% narrower.", "Si": {"valence": -0.55, "conduction": 0.86}}}, "lowest held charges as the Fermi level rises through the gap of Si": {"HSE06": ["+1", "−1"], "HISS": ["+1", "−1"], "TASK": ["+1", "−1"], "r²SCAN": ["+1", "−1"]}, "charge_transition_levels": [{"charges": "+1/0", "eV": {"HSE06": 1.32, "HISS": 1.49, "TASK": 1.19, "r²SCAN": 0.97}, "against Si": {"over the conduction edge": ["HSE06", "HISS", "TASK", "r²SCAN"]}, "in_HSE06": {"both_charges_can_be_the_lowest": false, "mass_weighted_distortion_angstrom_root_u": 11.8, "note": "The two charges differ in their bonds, so the distortion and any relaxation energy include that rebonding, which may have a barrier.", "from the edges of Si, eV": {"over_valence": 1.32, "under_conduction": -0.2}, "from the edges of amorphous SiO₂, eV": {"over_valence": 4.85, "under_conduction": 2.63}, "from the edges of amorphous Hf₀.₅Zr₀.₅O₂, eV": {"over_valence": 4.43, "under_conduction": 0.88}, "eV in a cell of twice the area": 1.31}}, {"charges": "+1/−1", "eV": {"HSE06": 0.48, "HISS": 0.64, "TASK": 0.04, "r²SCAN": 0.15}, "against Si": {"in the gap": ["HSE06", "HISS", "TASK", "r²SCAN"]}, "in_HSE06": {"both_charges_can_be_the_lowest": true, "mass_weighted_distortion_angstrom_root_u": 13.0, "note": "The two charges differ in their bonds, so the distortion and any relaxation energy include that rebonding, which may have a barrier.", "from the edges of Si, eV": {"over_valence": 0.48, "under_conduction": 0.65}, "from the edges of amorphous SiO₂, eV": {"over_valence": 4.0, "under_conduction": 3.47}, "from the edges of amorphous Hf₀.₅Zr₀.₅O₂, eV": {"over_valence": 3.58, "under_conduction": 1.72}, "eV in a cell of twice the area": 0.47}}, {"charges": "0/−1", "eV": {"HSE06": -0.36, "HISS": -0.21, "TASK": -1.12, "r²SCAN": -0.67}, "against Si": {"under the valence edge": ["HSE06", "HISS", "TASK", "r²SCAN"]}, "in_HSE06": {"both_charges_can_be_the_lowest": false, "mass_weighted_distortion_angstrom_root_u": 13.1, "note": "The two charges differ in their bonds, so the distortion and any relaxation energy include that rebonding, which may have a barrier.", "from the edges of Si, eV": {"over_valence": -0.36, "under_conduction": 1.49}, "from the edges of amorphous SiO₂, eV": {"over_valence": 3.16, "under_conduction": 4.31}, "from the edges of amorphous Hf₀.₅Zr₀.₅O₂, eV": {"over_valence": 2.74, "under_conduction": 2.57}, "eV in a cell of twice the area": -0.38}}], "U = E(q+1) + E(q−1) − 2E(q), in eV, by q": {"0": {"HSE06": -1.69, "HISS": -1.71, "TASK": -2.31, "r²SCAN": -1.64}}, "charge_states": [{"charge": "+1", "formation_energy_eV": {"HSE06": -0.27, "HISS": -0.46, "r²SCAN": 0.09}, "in_HSE06": {"net_spin_moment_mu_B": 0, "atoms": [{"atom": "H290", "bonds_angstrom": {"O132": 0.971}, "iao_charge": 0.41}, {"atom": "O132", "bonds_angstrom": {"H290": 0.971, "Si271": 1.643, "Hf239": 2.414}, "bond_angles_degrees": [109.4, 114.6, 123.4], "iao_charge": -0.8, "iao_charge_in_the_clean_stack": -0.88}, {"atom": "Hf285", "bonds_angstrom": {"O234": 2.037, "O183": 2.037, "O151": 2.049, "O231": 2.072, "O179": 2.11, "O225": 2.127}, "iao_charge": 1.51, "iao_charge_in_the_clean_stack": 1.52}], "new_bonds_angstrom": {"O132–H290": 0.97}, "broken_bonds_angstrom": {"O132–Hf285": 3.33}, "largest_move_of_a_host_atom_angstrom": {"within 5 Å": 0.71, "beyond": 0.21}, "included_correction_for_periodic_images_eV": -0.07, "near_atoms_angstrom": {"O164": [0.04, -1.3, 0.25], "O190": [0.9, 2.08, -0.35], "Si138": [0.55, -1.98, -1.11], "O127": [-1.62, 1.69, 0.02], "O289": [0.57, -1.04, -2.41], "Hf182": [-0.42, -1.71, 2.13], "Si282": [-0.54, 2.71, -0.65], "O195": [1.45, -0.58, 2.64], "O215": [-2.15, -0.69, 2.15], "O259": [3.07, -0.12, 0.51], "O262": [2.12, -2.3, -0.82], "Zr260": [2.78, 1.96, 0.44], "O130": [-0.57, 2.45, 2.42], "Si251": [0.92, 0.19, -3.37], "O220": [-0.48, 1.0, -3.4], "Si271": [-3.05, 1.81, 0.69], "O201": [-0.33, -3.32, -1.42], "H290": [-3.75, 0.27, -0.77], "O132": [-3.85, 0.47, 0.18], "O225": [-3.27, 1.83, 2.32], "Hf239": [-3.9, -1.6, 1.42], "O183": [4.28, 2.28, 1.87], "O179": [4.02, 0.46, 3.97], "O231": [-5.32, -0.45, 2.16], "Hf285": [-5.22, 1.41, 3.07], "O151": [-4.31, 0.47, 4.65], "O234": [5.15, 2.98, 4.26]}}, "change of HSE06's formation energy in a cell of twice the area, eV": 0.03, "higher_forms_without_the_electronic_search": {"r²SCAN": [{"eV_higher": 0.58, "net_spin_moment_mu_B": 0, "new_bonds_angstrom": {"O121–Hf239": 2.65, "O241–H290": 0.97}, "broken_bonds_angstrom": {"O132–Hf285": 3.31, "Hf239–O286": 3.22}}, {"eV_higher": 0.62, "net_spin_moment_mu_B": 0, "new_bonds_angstrom": {"O130–Si271": 1.84, "O132–H290": 0.97}, "broken_bonds_angstrom": {"O132–Hf285": 3.26}}, {"eV_higher": 0.79, "net_spin_moment_mu_B": 0, "new_bonds_angstrom": {"O127–H290": 1.03}}]}}, {"charge": "0", "formation_energy_eV": {"HSE06": 1.05, "HISS": 1.03, "r²SCAN": 1.06}, "in_HSE06": {"net_spin_moment_mu_B": 1, "atoms": [{"atom": "H290", "bonds_angstrom": {"O164": 0.976}, "iao_charge": 0.41}, {"atom": "Zr144", "bonds_angstrom": {"O229": 2.086, "O130": 2.137, "O158": 2.156, "O196": 2.166, "O195": 2.191, "O263": 2.336}, "iao_charge": 1.39, "iao_charge_in_the_clean_stack": 1.62}, {"atom": "Zr136", "bonds_angstrom": {"O226": 1.993, "O124": 2.007, "O167": 2.035, "O288": 2.075, "O238": 2.115}, "iao_charge": 1.61, "iao_charge_in_the_clean_stack": 1.62}, {"atom": "O165", "bonds_angstrom": {"Zr148": 2.052, "Zr168": 2.166, "Zr274": 2.353}, "bond_angles_degrees": [103.2, 107.5, 113.5], "iao_charge": -0.83, "iao_charge_in_the_clean_stack": -0.82}], "new_bonds_angstrom": {"O164–H290": 0.98, "O165–Zr274": 2.35}, "broken_bonds_angstrom": {"Zr136–O165": 2.84}, "largest_move_of_a_host_atom_angstrom": {"within 5 Å": 0.43, "beyond": 0.54}, "hirshfeld_spins": {"Zr144": 0.51, "Hf182": 0.23}, "hyperfine_couplings_MHz": [{"atom": "Zr144", "isotope": "Zr-91", "isotropic": -124.6, "principal_values": [-153.8, -115.0, -105.0]}, {"atom": "Hf182", "isotope": "Hf-177", "isotropic": 38.5, "principal_values": [29.0, 30.3, 56.1]}, {"atom": "O215", "isotope": "O-17", "isotropic": -20.2, "principal_values": [-30.8, -14.9, -14.8]}, {"atom": "O229", "isotope": "O-17", "isotropic": -7.5, "principal_values": [-12.4, -5.2, -4.9]}], "included_correction_for_periodic_images_eV": -0.01, "near_atoms_angstrom": {"H290": [0.0, 0.0, 0.0], "O164": [-0.15, -0.96, 0.1], "O190": [0.78, 1.93, -0.28], "Si138": [0.49, -1.89, -1.16], "O127": [-1.74, 1.67, 0.06], "O289": [0.61, -1.03, -2.49], "Si282": [-0.62, 2.69, -0.57], "Hf182": [-0.47, -1.55, 2.34], "O262": [1.99, -2.21, -0.67], "O195": [1.43, -0.67, 2.64], "O259": [3.05, -0.07, 0.56], "O215": [-2.22, -0.59, 2.29], "Zr260": [2.77, 2.0, 0.45], "O201": [-0.42, -3.2, -1.33], "Si251": [0.88, 0.23, -3.44], "O130": [-0.55, 2.59, 2.4], "O220": [-0.55, 0.97, -3.45], "Zr144": [0.47, 1.09, 3.52], "O158": [1.86, 2.37, 2.48], "O263": [-0.46, -0.9, 4.32], "O196": [-1.43, 1.54, 4.47], "Zr274": [-2.43, -0.29, 4.67], "O229": [0.91, 1.11, 5.56], "Zr168": [-0.53, 2.27, 6.44], "O238": [-3.26, 3.5, 5.16], "O165": [-2.02, 0.73, 6.75], "Zr148": [-1.36, -0.83, 7.91], "O167": [-4.73, 1.19, 7.01], "Zr136": [-3.73, 2.96, 7.15], "O288": [-1.84, 3.73, 7.52], "O124": [-5.13, 4.34, 6.72], "O226": [-4.05, 2.48, 9.05]}}, "change of HSE06's formation energy in a cell of twice the area, eV": 0.02, "higher_forms_without_the_electronic_search": {"r²SCAN": [{"eV_higher": 0.09, "net_spin_moment_mu_B": 1, "new_bonds_angstrom": {"O165–Zr274": 2.41, "O190–H290": 0.99}}, {"eV_higher": 1.22, "net_spin_moment_mu_B": 1}]}}, {"charge": "−1", "formation_energy_eV": {"HSE06": 0.69, "HISS": 0.82, "r²SCAN": 0.39}, "in_HSE06": {"net_spin_moment_mu_B": 0, "atoms": [{"atom": "H290", "bonds_angstrom": {"Hf140": 1.82}, "iao_charge": -0.28}, {"atom": "Hf140", "bonds_angstrom": {"H290": 1.82, "O201": 1.965, "O173": 2.019, "O252": 2.075, "O139": 2.154}, "iao_charge": 1.53, "iao_charge_in_the_clean_stack": 1.69}, {"atom": "O286", "bonds_angstrom": {"Zr208": 2.053, "Hf182": 2.054, "Hf239": 2.158}, "bond_angles_degrees": [99.4, 104.7, 106.4], "iao_charge": -0.75, "iao_charge_in_the_clean_stack": -0.75}], "new_bonds_angstrom": {"Hf140–H290": 1.82, "Hf239–O286": 2.16}, "broken_bonds_angstrom": {"Hf140–O286": 2.95}, "largest_move_of_a_host_atom_angstrom": {"within 5 Å": 0.64, "beyond": 0.3}, "localised_orbitals": [{"eV": -2.34, "spin": "both", "filling": 1.0, "share_on_the_near_atoms": 0.42, "largest_shares": {"H290": 0.31, "Hf140": 0.06}}, {"eV": -2.34, "spin": "both", "filling": 1.0, "share_on_the_near_atoms": 0.44, "largest_shares": {"H290": 0.32, "Hf140": 0.06}}], "included_correction_for_periodic_images_eV": -0.08, "near_atoms_angstrom": {"O164": [0.04, -1.19, 0.35], "O190": [0.82, 1.91, -0.2], "Si138": [0.46, -1.89, -1.03], "O127": [-1.76, 1.55, 0.12], "O289": [0.42, -0.92, -2.33], "Si282": [-0.62, 2.52, -0.52], "Hf182": [-0.55, -1.56, 2.2], "O195": [1.4, -0.47, 2.69], "O259": [3.05, -0.1, 0.54], "O262": [2.05, -2.23, -0.88], "O215": [-2.16, -0.35, 2.36], "Zr260": [2.73, 1.96, 0.47], "O201": [-0.45, -3.18, -1.29], "Si251": [0.85, 0.16, -3.41], "O130": [-0.54, 2.54, 2.48], "O286": [-2.02, -2.71, 1.34], "O220": [-0.56, 0.92, -3.73], "O139": [-0.69, 4.01, 0.12], "Hf239": [-3.8, -1.49, 1.42], "Hf140": [-1.1, -4.85, -0.48], "O252": [0.74, -4.93, 0.47], "Zr208": [-2.53, -4.13, 2.73], "O173": [-2.78, -5.07, 0.63], "H290": [-1.51, 5.38, -2.13]}}, "change of HSE06's formation energy in a cell of twice the area, eV": 0.0, "higher_forms_without_the_electronic_search": {"r²SCAN": [{"eV_higher": 0.64, "net_spin_moment_mu_B": 0, "new_bonds_angstrom": {"O225–Zr274": 2.19, "Si271–H290": 1.45}, "broken_bonds_angstrom": {"O225–Si271": 3.1}}, {"eV_higher": 1.4, "net_spin_moment_mu_B": 0, "new_bonds_angstrom": {"O190–Zr230": 2.21, "Si282–H290": 1.5}}, {"eV_higher": 1.48, "net_spin_moment_mu_B": 0, "new_bonds_angstrom": {"Hf239–H290": 1.83}, "broken_bonds_angstrom": {"Hf239–O273": 2.88}}, {"eV_higher": 1.58, "net_spin_moment_mu_B": 0, "new_bonds_angstrom": {"O165–Zr274": 2.66, "Hf182–H290": 2.14, "Hf239–H290": 1.95}, "broken_bonds_angstrom": {"Hf239–O273": 2.86}}, {"eV_higher": 1.97, "net_spin_moment_mu_B": 0, "new_bonds_angstrom": {"Si138–H290": 1.52}}]}}], "agreement_of_the_functionals": {"formation_energies_of_one_sign": "2 of 3"}, "levels_in_a_second_code_eV": {"about": "Single points in VASP 6.6.1, at 600 eV in r²SCAN and 450 eV in HSE06, on the same structures, in the lowest of the spins tried and with no test of where the charge lies, with the same correction, and lined up with our DFT code's band edges by the middle of the clean cell's gap.", "r²SCAN": {"+1/0": 0.97, "+1/−1": 0.16, "0/−1": -0.66}}, "run_times": ["r²SCAN relaxation in our DFT code, 28 runs (289 to 290 atoms): 153 to 2,819 s each on 16 vCPUs (AMD EPYC, AMD EPYC 9755, Intel Xeon, Intel Xeon 6975P-C).", "search of the defect's forms with the learned potential PET-MAD, 2 runs (290 atoms): 730 to 802 s each on 16 vCPUs (AMD EPYC).", "r²SCAN single point with a search for lower states in our DFT code, 5 runs (289 to 290 atoms): 189 to 449 s each on 32 vCPUs (AMD EPYC, AMD EPYC 9755, Intel Xeon).", "r²SCAN rough single points on the proposed forms in our DFT code, 6 runs (290 atoms): 187 to 488 s each on 16 vCPUs (AMD EPYC, Intel Xeon).", "r²SCAN relaxation in our DFT code, 2 runs (290 atoms): 29 to 38 s each on one H100.", "relaxations with a learned potential, and not DFT, 6 runs (290 atoms): 9 to 20 s each on one shared H100.", "HSE06 relaxation in our DFT code, 5 runs (289 to 290 atoms): 408 to 982 s each on 32 vCPUs (AMD EPYC).", "HSE06 single point with a search for lower states in our DFT code, 4 runs (289 to 290 atoms): 1,316 to 2,224 s each on 32 vCPUs (AMD EPYC, Intel Xeon).", "HISS single point with a search for lower states in our DFT code, 4 runs (289 to 290 atoms): 1,415 to 2,856 s each on 32 vCPUs (AMD EPYC, Intel Xeon).", "TASK single point with a search for lower states in our DFT code, 4 runs (289 to 290 atoms): 173 to 463 s each on 32 vCPUs (AMD EPYC, Intel Xeon).", "HSE06 relaxation in our DFT code (578 atoms): 70 s on one H200.", "HSE06 relaxation in our DFT code, 3 runs (579 atoms): 62 to 182 s each on one H100."]}